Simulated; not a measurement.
{"formula": "Ni", "space_group": "Fm-3m", "property": "a calculation that gave no result", "of": {"calculation": "a random alloy's supercell", "settings": {"element": "Ni", "by": "Pt", "share": 0.75}}, "method": {"name": "a random alloy's supercell, for the crystal as relaxed in r²SCAN", "program": "dft"}, "notes": ["The remaining notes are on the crystal's structure and ground state.", "r²SCAN can give a metal moments that are too large, or that the real one lacks, and can choose the wrong order."], "caution": "The crystal's structure or ground state is in some doubt; see the notes after the results.", "structure": {"cell": {"a": 3.478}, "sites": [["Ni", "4a", 0, 0, 0]], "relaxed_in": "r²SCAN", "starting_structure": "a measured one from the Crystallography Open Database"}, "ground_state": {"method": "r²SCAN", "program": "dft", "energy_above_hull_meV_per_atom": 0, "magnetic_order": "ferromagnetic"}, "notes_on_the_results": {"notes": ["It was stopped before it finished.", "The remaining notes are on the crystal's structure and ground state.", "Only estimates put some other structures of this formula higher, so one may still be lower. They rest partly on a stored DFT result in the DFT code's r²SCAN, and partly on a structure that a learned potential relaxed, and DFT didn't."]}, "run_times": {"this_calculation": ["The learned potential PET-MAD, first guess at the structure, which DFT may not use (1 atom): 11 s on 4 vCPUs (Intel Xeon).", "r²SCAN single point, 6 runs: from 1 s (1 atom, 15×15×15 k-mesh, light settings) to 9 s (2 atoms, 1,728 k-points, spin-polarised, light settings) on 4 vCPUs (AMD EPYC), summing to 25 s.", "r²SCAN relaxation, 2 runs (1 atom): 5 s (18×18×18 k-mesh, 5 steps) and 7 s (24×24×24 k-mesh, 4 steps) on 4 vCPUs (AMD EPYC).", "r²SCAN single point with band energies (1 atom, 14×14×14 k-mesh, bands at 376 k-points): 2 s on 4 vCPUs (Intel Xeon).", "The learned potential PET-OMat, relaxations of the shaken end members, with the choice of their supercell (63 atoms): 40 s on 4 vCPUs (Intel Xeon).", "icet and the learned potential PET-OMat, search for a special quasirandom structure, and its relaxation to start DFT from (63 atoms): 28 s on 4 vCPUs (Intel Xeon).", "r²SCAN relaxation, with its SCF unconverged, 2 runs (63 atoms, 48 k-points, spin-polarised): 92 min to 2.9 h each on 16 vCPUs (AMD EPYC).", "r²SCAN relaxation, out of memory (63 atoms, 48 k-points, spin-polarised): 11 s on 32 vCPUs (AMD EPYC).", "Together these used 71 vCPU-hours."]}}